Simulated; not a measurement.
{"material": "amorphous Si₈₉Ge₁₁ oxide", "nominal_atomic_percent": {"Ge": 3.67, "O": 66.67, "Si": 29.67}, "how_its_cells_were_made": "The learned potential PET-MAD-S 1.6 cooled 6 melts of about 100 atoms (starting temperature 4400 to 4500 K) at 97 to 99 K/ps, with its pressure corrected to DFT's, to 45% of their starting temperature, and then to 300 K in a few ps. VASP, in r²SCAN+rVV10 without spin, then relaxed each glass's atoms and volume at 0 K. Springs kept the hot anions from pairing. So fast a quench leaves more disorder than a real glass has, and the composition may really crystallise or unmix.", "cell": "Number 3 of 6. One cell's values scatter about the glass's.", "atoms_in_the_cell": {"Ge": 4, "O": 66, "Si": 29}, "structure": {"method": "A learned potential's quench, last relaxed in r²SCAN+rVV10 by our DFT code.", "cubic_cell_side_angstrom": 11.424, "positions_angstrom": {"Ge": [[6.18, 10.07, 10.8], [0.89, 5.3, 6.31], [3.43, 7.26, 2.31], [2.58, 7.11, 10.69]], "O": [[9.29, 7.18, 3.36], [1.78, 3.75, 2.98], [7.62, 10.46, 4.4], [5.34, 3.87, 9.7], [0.84, 6.69, 10.74], [8.87, 9.67, 2.26], [2.19, 6.04, 1.92], [6.01, 1.86, 8.15], [5.07, 6.65, 1.83], [1.16, 8.66, 5.4], [0.1, 3.93, 6.92], [9.76, 5.62, 11.26], [4.86, 4.75, 5.51], [7.37, 6.2, 10.21], [8.38, 0.78, 7.97], [1.04, 1.53, 10.85], [8.11, 7.72, 8.24], [2.98, 3.28, 10.77], [7.98, 3.0, 9.35], [10.5, 2.21, 8.67], [0.5, 1.6, 3.72], [8.35, 7.51, 0.94], [1.66, 2.67, 8.58], [5.61, 2.28, 4.76], [2.84, 7.89, 9.13], [5.48, 7.45, 8.63], [6.75, 4.47, 7.61], [6.95, 8.21, 3.24], [4.0, 9.36, 7.38], [4.93, 0.21, 3.19], [7.07, 8.72, 10.32], [4.51, 10.06, 10.33], [2.34, 4.98, 5.52], [11.16, 5.34, 2.78], [3.6, 5.72, 10.35], [5.76, 4.33, 3.08], [5.48, 9.27, 5.27], [6.23, 10.73, 7.42], [0.0, 0.2, 1.47], [8.83, 5.85, 6.57], [3.76, 6.8, 6.78], [6.13, 10.03, 1.14], [7.3, 0.54, 2.22], [4.87, 4.25, 0.77], [2.75, 8.8, 3.08], [10.12, 8.24, 6.64], [4.35, 0.14, 5.77], [8.9, 3.19, 6.9], [7.31, 5.2, 1.18], [0.59, 4.4, 0.6], [7.39, 4.23, 5.07], [4.83, 0.68, 0.6], [0.29, 7.95, 3.06], [7.73, 8.1, 5.7], [3.1, 1.84, 4.25], [0.83, 6.75, 7.3], [3.16, 8.01, 0.62], [2.25, 1.5, 1.79], [3.38, 0.93, 9.76], [3.73, 6.7, 4.07], [2.39, 10.89, 0.29], [11.23, 6.41, 5.12], [0.67, 10.46, 3.69], [9.69, 0.38, 3.45], [6.85, 0.02, 9.94], [11.38, 4.56, 9.47]], "Si": [[4.99, 10.25, 6.47], [1.36, 0.64, 0.74], [4.01, 7.85, 8.01], [5.87, 3.89, 4.6], [3.73, 5.9, 5.43], [10.8, 6.71, 3.49], [6.93, 7.48, 9.31], [8.34, 8.14, 2.4], [5.76, 5.19, 1.73], [5.77, 0.07, 1.81], [1.13, 4.87, 2.05], [8.68, 7.45, 6.79], [1.93, 2.18, 3.21], [6.92, 9.01, 4.65], [2.28, 2.1, 9.95], [0.14, 7.74, 6.2], [1.32, 8.99, 3.77], [8.23, 6.09, 0.17], [7.98, 4.46, 6.54], [11.34, 5.36, 10.88], [3.77, 11.34, 10.98], [4.52, 1.11, 4.49], [6.83, 0.46, 8.37], [8.96, 2.27, 8.24], [6.47, 3.32, 8.74], [11.25, 0.27, 3.1], [4.2, 4.3, 10.75], [0.2, 3.34, 8.45], [8.35, 11.01, 3.05]]}}, "density": {"method": "The volume that VASP's r²SCAN+rVV10 gave after the learned potential's quench.", "known_error": "It was 4% from the measured density (root mean square) in 45 oxide glasses and dense films.", "g_per_cm3": 2.41}, "thermal_conductivity": {"method": "Calculated by the harmonic theory of Allen and Feldman, in r²SCAN+rVV10 without spin, by our plane-wave PAW DFT code. That relaxed the cell's atoms again at its volume, to 0.003 eV/Å, and found its force constants by perturbation theory, at 500 eV and Γ. They were interpolated to 4×4×4 wavevectors, with the long-ranged forces of the Born charges. A mode's diffusivity sums its couplings to the others by the heat flux, and we gave that sum's delta function a Gaussian's standard deviation of 1.5 meV, which is four spacings of the lower half of the modes. The modes have Bose–Einstein statistics, and the structure is frozen at every temperature. Anharmonicity, the long free paths of sound waves, any electrons' heat and a film's interfaces are left out.", "known_error": "It usually reads low, and it failed its check on films. For about 55 bulk oxide glasses at room temperature, it gave a median 0.8 of the measured value, and 0.65 to 1.1 for eight in ten. About a quarter of those were measured as diffusivities, which we multiplied by our own heat capacities. For 19 oxide and nitride films the median was 0.8 too, but that range was 0.5 to 1.6, and it predicted the changes between one laboratory's films no better than assuming none. In–Zn and In–Ga–Zn oxides read 0.45 to 0.75, and no oxide of Hf or Zr could be checked. Other temperatures are nearly unchecked, and the cold values can be much lower still, as Si₃N₄'s was at 100 K.", "at_300_k_w_per_m_k": 0.801, "along_x_y_and_z_at_300_k_w_per_m_k": [0.821, 0.767, 0.815], "by_temperature_w_per_m_k": {"100 K": 0.427, "150 K": 0.574, "200 K": 0.674, "250 K": 0.746, "300 K": 0.801, "400 K": 0.877, "500 K": 0.926, "600 K": 0.959}}, "dielectric_response": {"method": "Perturbation theory in r²SCAN+rVV10 by our DFT code, on a shifted 2×2×2 mesh, with the ions' part from the harmonic modes at Γ. One soft mode can dominate that part in a cell.", "known_error": "These weren't themselves checked against measurements. In 356 oxide cells both constants were a median 2% above those of a method in VASP, whose static constant erred by about 25% against measured oxides. That one was 1.6 to 1.8 times too high for five of nine films with much La or Zr, and only 0.4 to 0.6 of the four highest measured constants, those of Nb₂O₅, SrTa₂O₆, LaLuO₃ and a bismuth borate.", "electronic_dielectric_constant": 2.2, "static_dielectric_constant": 3.98, "mean_born_charges_e": {"Ge": 3.19, "O": -1.59, "Si": 3.18}}, "run_times": ["r²SCAN+rVV10 relaxation, perturbation theory with a field and Allen–Feldman sums in our DFT code (99 atoms): 454 s on 16 vCPUs (AMD EPYC)."]}